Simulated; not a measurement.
{"formula": "PdUCl6", "space_group": "C2/m", "property": "altermagnetism and spin splitting", "method": {"name": "r²SCAN+rVV10", "program": "dft", "known_error": "Its classing of a given order agreed with a second analysis for all 137 antiferromagnets in our tests, so it is as sure as the calculated order and structure."}, "notes": ["These values belong to the calculated collinear order, which may well not be the real one, and another order would have others.", "In the calculated order, spins are opposed in half of the Pd–U pairs at 3.51 Å. The real crystal's pattern can be another.", "The values leave out spin–orbit coupling.", "The remaining notes are on the crystal's structure and ground state.", "A partly filled 5f shell has several states in r²SCAN, and a calculation can end in one that is up to 0.1 eV per atom above the lowest, with another gap and another ranking of the magnetic orders. In our tests against measurement, r²SCAN bound uranium's fluorides and chlorides too strongly, by 0.06 to 0.24 eV per atom, and most at its highest valences.", "The moments on uranium are the spins alone, without the orbital moment, which opposes the spin and is usually as large or larger. The real moments on uranium, and their order, may be quite different, or they may vanish.", "r²SCAN puts the filled 5f levels of uranium too high and the empty ones too low, so the real gap may be much wider than r²SCAN's, as it was by 1.5 to 2 eV in our tests of three dioxides.", "r²SCAN+rVV10 can choose the wrong magnetic order, or give one to a crystal that really has none."], "caution": "The crystal's structure or ground state is in some doubt; see the notes after the results.", "values": {"is_altermagnet": false, "largest_spin_moment_within_a_sphere_μB": 1.21}, "structure": {"cell": {"a": 6.457, "b": 10.915, "c": 7.021, "beta": 122.88}, "sites": [["Pd", "2a", 0, 0, 0], ["U", "2c", 0, 0, 0.5], ["Cl", "4i", 0.4608, 0, 0.7304], ["Cl", "8j", 0.0005, 0.1662, 0.24]], "relaxed_in": "r²SCAN+rVV10", "starting_structure": "a calculated one from the Alexandria database"}, "ground_state": {"method": "r²SCAN+rVV10", "program": "dft", "energy_above_hull_meV_per_atom": 49, "magnetic_order": "antiferromagnetic"}, "notes_on_the_results": {"notes": ["It isn't an altermagnet, since a translation takes one spin's atoms to the other's, which makes the two spins' bands the same at every k-point. None of the orders that were searched is one.", "The remaining notes are on the crystal's structure and ground state.", "In its magnetic order, a distortion shifts atoms by up to 0.02 Å, which is averaged out in the structure that is given."]}}